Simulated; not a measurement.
{"formula": "SrGeTeO6", "space_group": "P312", "property": "vacancy", "of": {"defect": "Sr vacancy", "charge": 0}, "method": {"name": "r²SCAN supercell, relaxed in a fixed cell", "program": "dft", "known_error": "In 25 pure metals the vacancy's energy was 0.3 eV from the measured one on average and up to 1.1 eV off, and five vacancies other than O's in compounds with a gap were 0.2 to 1.1 eV too low; no alloy or metallic compound was checked, and of magnetic compounds only two oxides, whose O vacancies were 0.3 and 0.9 eV too high."}, "notes": ["It is in a supercell of 72 atoms that repeats every 10.2 Å.", "In the compound the chemical potential of Sr is at most its element's, and wherever it is lower, the vacancy costs less by as much.", "Only the neutral defect was calculated, though in a crystal with a gap a charged one may cost less.", "The values leave out spin–orbit coupling.", "The remaining notes are on the crystal's structure and ground state.", "The gap in r²SCAN is typically 20 to 30% too narrow, by our tests."], "caution": "Some of these results are doubtful; see the notes after them.", "values": {"formation_energy_with_its_atom_put_in_its_element_eV": 13.13, "the_same_with_no_atom_moved_eV": 13.26, "element_as": "fcc Sr (space group Fm-3m, ferromagnetic in r²SCAN, unlike the real metal; the moments lower that metal by about 8 meV per Sr atom)", "change_of_net_moment_muB": 2.0}, "structure": {"cell": {"a": 5.079, "c": 5.442}, "sites": [["Sr", "1a", 0, 0, 0], ["Ge", "1d", "1/3", "2/3", 0.5], ["Te", "1f", "2/3", "1/3", 0.5], ["O", "6l", 0.004, 0.3823, 0.6977]], "relaxed_in": "r²SCAN", "starting_structure": "a measured one from the Crystallography Open Database"}, "ground_state": {"method": "r²SCAN", "program": "dft", "energy_above_hull_meV_per_atom": 0, "magnetic_order": "none"}, "notes_on_the_results": {"notes": ["Relaxing moves the nearest atoms: 6 O by 0.03 Å outwards.", "The crystal's gap in r²SCAN is 4.00 eV, and the vacancy leaves 2.0 empty states about 0.2 eV above the valence band. Its filled levels lie up to about 0.2 eV above the valence band.", "Many real oxides, nitrides and halides trap a hole on one or two anions beside a cation's vacancy, and a functional without exact exchange tends to spread it. So such a vacancy's empty levels may lie much deeper in the gap, and nothing here shows that it is a shallow acceptor.", "A learned potential (PET-OMat) gave DFT its first guess, and found no other low minimum by pushing the atoms around this vacancy. Three further starting structures for DFT had a new bond between two of the vacancy's anions. Those gave no clearly lower form."]}, "run_times": {"this_property": ["The learned potential PET-OMat, relaxations of a supercell with a vacancy (71 atoms, 1 defect position): 52 s on 16 vCPUs (AMD EPYC).", "r²SCAN relaxation in a fixed cell, 9 runs (2×2×2 k-mesh): from 15 s (71 atoms, 5 steps) to 88 s (71 atoms, spin-polarised, 7 steps) on 16 vCPUs (AMD EPYC), summing to 7.3 min.", "r²SCAN single point, 18 runs (71 atoms, spin-polarised): from 17 s to 75 s (both of those: 2×2×2 k-mesh) on 16 vCPUs (AMD EPYC), summing to 13 min.", "r²SCAN single point (9 atoms, 6×6×6 k-mesh): 10 s on 4 vCPUs (Intel Xeon Platinum 8488C).", "Together these used 5.7 vCPU-hours.", "Its runs, timed or not, include those on the perfect crystal, but not any shared ones behind its element's energy."]}}